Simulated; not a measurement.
{"formula": "SrNi2S3", "space_group": "P4_12_12", "property": "refractive index and optical absorption", "method": {"name": "r²SCAN by independent particles, moved to HSE06's gap, without excitons, local fields, phonons or spin–orbit coupling", "program": "dft"}, "notes": ["The onsets share the error of HSE06's gap. In our tests on eight compounds of Cr, Fe, Co or Ni without moments, HSE06's gap was always wider than the measured one, by 0.5 to 2.3 eV, about as much as it lay above plain r²SCAN's.", "Coordinates of k are in the reciprocal axes of the conventional cell."], "caution": "Some of these results are doubtful; see the notes after them.", "structure": {"cell": {"a": 6.4, "c": 11.767}, "sites": [["Sr", "4a", 0.2028, 0.2028, 0], ["Ni", "8b", 0.0021, 0.2502, 0.3754], ["S", "4a", 0.7475, 0.7475, 0], ["S", "8b", 0.1927, 0.2516, 0.7476]], "relaxed_in": "r²SCAN", "starting_structure": "a guess, made by putting other elements into a known structure and scaling its cell"}, "values": {"refractive_index_at_long_wavelengths": 2.65, "electronic_permittivity": 7.04, "refractive_index_at_589_nm": 2.95, "refractive_index_at_589_nm_by_polarisation": {"across c": 2.78, "along c": 3.28}, "birefringence_at_long_wavelengths": 0.33, "birefringence_at_589_nm": 0.504, "abbe_number": null, "onset_of_direct_absorption_at_1_per_μm_eV": 2.5, "onset_above_band_gap_eV": 0.36, "onset_of_direct_absorption_at_10_per_μm_eV": 2.82, "direct_absorption_at_589_nm_per_μm": 0, "efficiency_of_an_ideal_solar_cell_0.5_μm_thick_by_direct_absorption_percent": 10.2}, "ground_state": {"method": "r²SCAN", "program": "dft", "energy_above_hull_meV_per_atom": 83, "magnetic_order": "none"}, "notes_on_the_results": {"notes": ["The shift to HSE06's gap, of 1.54 eV, is probably set by d or f levels. It would then be false for the other transitions, and this spectrum far from the real one.", "Every transition is moved up by 1.54 eV, which makes the least direct gap 2.38 eV, as in HSE06. The band gap in HSE06 is 2.14 eV, and without phonons nothing is absorbed between the two.", "The transition across r²SCAN's least direct gap, at a point near k = (0.28, 0, 0), is forbidden or nearly so: its Kane energy 2|p|²/m is under 0.01 eV. The first transition at that point whose mean Kane energy is 1 eV or more lies 1.72 eV higher.", "Some polarisation reaches 1 per μm at 2.46 eV, and at 2.63 eV all of them do, a spread of 0.17 eV. By axis, it is first reached at 2.63 eV across c and 2.46 eV along c.", "Up to 9 eV, the mean ε₂, smoothed by 0.1 eV, has peaks of 8.2 at 4.0 eV and 6.4 at 6.4 eV.", "The mean index rises by 0.3784 from 656 to 486 nm, for an Abbe number of 5.2, which doesn't count, since the crystal absorbs at or near those wavelengths.", "Sunlight (AM1.5G) offers 11.7 mA/cm² above the band gap of 2.14 eV, of which a film 500 nm thick on a mirror, with no reflection at its front, absorbs 6.1 by direct transitions. With only the radiative loss of a perfect absorber with that gap, a film's efficiency would be 10.2%. That is as uncertain as the absorption near the edge.", "The shift exceeds the gap that it corrects, so the strength of the absorption near the edge is uncertain.", "The remaining notes are on the crystal's structure and ground state.", "At its size, the gap in r²SCAN is typically 20 to 40% too narrow, by our tests, and can be under half the real one."], "on_the_method": {"known_error": "In our test on pyrite, in which so large a shift was set by d levels, this method put the edge of absorption over 1 eV too high."}}, "run_times": {"this_property": ["HSE06 single point with band energies (24 atoms, 75 k-points, bands at 7 k-points): 61 s on 32 vCPUs (AMD EPYC).", "r²SCAN single point with independent-particle optics (24 atoms, 64 k-points, 281 bands, k·p interpolation between the k-points): 3.9 min on 4 vCPUs (AMD EPYC).", "r²SCAN single point with independent-particle optics (24 atoms, 64 k-points, 1 k-point for the optics, 94 empty bands): 85 s on 4 vCPUs (AMD EPYC).", "Together these used 54 vCPU-minutes."]}}